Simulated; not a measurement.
{"series": "Monolayers with Ir on the site of a cation", "what_changes": "the host", "about": "These values are gathered from the members' own records, and the series may have further members that aren't given here. A pair of members is compared in the methods that have both. The methods disagree on it if two put it in opposite orders, each by more than any stated margin, and it's otherwise too close to tell if one is within that margin. Signs are counted likewise. A percentage is null where the mean size is within the margin. Agreement between methods doesn't show that they're right.", "quantities": [{"quantity": "the neutral defect's formation energy, with every element from its own phase, in eV", "methods_and_checks": ["Plane-wave DFT, of single defects or pairs in free-standing monolayers, in cells of 72 to 252 sites at Γ, with no spin–orbit coupling. Each charge's lowest shape and spin was searched for, and charged cells are corrected to a lone defect. HSE06, r²SCAN+rVV10 and rev-vdW-DF2 are relaxed on their own lattices. The screened hybrid, whose exact exchange follows the sheet's screening, is a single point on HSE06's structure. X_Y is X on a site of Y, v a vacancy, ad an adatom and i an interstitial. The levels missed their lab check, by about 15% of the gap against 12 that were measured on substrates, and ordered those no better than chance. HSE06's type of doping was right in 24 of 26 cases. No formation energy was checked against a measurement."], "members": [{"member": "Ir_Mo in MoS₂", "note": "Its reservoir is a metal that HSE06 suits poorly.", "HSE06": 4.28, "r²SCAN+rVV10": 4.37, "rev-vdW-DF2": 4.26}, {"member": "Ir_W in WS₂", "note": "Its reservoir is a metal that HSE06 suits poorly.", "HSE06": 4.19, "r²SCAN+rVV10": 4.21, "rev-vdW-DF2": 4.15}, {"member": "Ir_W in WSe₂", "note": "Its reservoir is a metal that HSE06 suits poorly.", "HSE06": 3.16, "r²SCAN+rVV10": 3.27, "rev-vdW-DF2": 3.16}, {"member": "Ir_Mo in MoSe₂", "note": "Its reservoir is a metal that HSE06 suits poorly.", "HSE06": 3.23, "r²SCAN+rVV10": 3.41, "rev-vdW-DF2": 3.31}, {"member": "Ir_Mo in MoTe₂", "note": "Its reservoir is a metal that HSE06 suits poorly.", "HSE06": 1.39, "r²SCAN+rVV10": 1.69, "rev-vdW-DF2": 1.71}, {"member": "Ir_B in h-BN", "note": "Its reservoir is a metal that HSE06 suits poorly. The defect bends or strains the whole cell, so its energies depend on the cell's size, and a substrate would change them.", "HSE06": 7.91, "r²SCAN+rVV10": 8.36, "rev-vdW-DF2": 8.09}, {"member": "Ir_In in InSe", "note": "Its reservoir is a metal that HSE06 suits poorly.", "HSE06": 2.77, "r²SCAN+rVV10": 3.15, "rev-vdW-DF2": 2.94}, {"member": "Ir_Hf in HfS₂", "note": "Its reservoir is a metal that HSE06 suits poorly. In rev-vdW-DF2 a carrier spreads over the cell, unlike in HSE06.", "HSE06": 5.23, "r²SCAN+rVV10": 5.46, "rev-vdW-DF2": 4.91}, {"member": "Ir_Hf in HfSe₂", "note": "Its reservoir is a metal that HSE06 suits poorly. A carrier spreads over the cell, so this value depends on the cell's size. In r²SCAN+rVV10 it moves by +0.21 eV from Γ to the zone's boundary.", "HSE06": 4.32, "r²SCAN+rVV10": 4.45, "rev-vdW-DF2": 3.74}, {"member": "Ir_Pt in PtSe₂", "note": "Its reservoir is a metal that HSE06 suits poorly.", "HSE06": 0.91, "r²SCAN+rVV10": 0.91, "rev-vdW-DF2": 0.89}, {"member": "Ir_Pt in PtS₂", "note": "Its reservoir is a metal that HSE06 suits poorly.", "HSE06": 0.74, "r²SCAN+rVV10": 0.71, "rev-vdW-DF2": 0.71}, {"member": "Ir_Sn in SnS₂", "note": "Its reservoir is a metal that HSE06 suits poorly.", "HSE06": 0.16, "r²SCAN+rVV10": 0.47, "rev-vdW-DF2": 0.19}, {"member": "Ir_Pd in PdSe₂", "note": "Its reservoir is a metal that HSE06 suits poorly.", "HSE06": 1.46, "r²SCAN+rVV10": 1.44, "rev-vdW-DF2": 1.46}, {"member": "Ir_Pd in PdS₂", "note": "Its reservoir is a metal that HSE06 suits poorly.", "HSE06": 1.11, "r²SCAN+rVV10": 1.07, "rev-vdW-DF2": 1.09}], "agreement": {"margin": 0.1, "all methods": {"on_each_member's_sign": {"agree": 14, "disagree": 0}, "on_each_pair's_order": {"agree": 86, "disagree": 1, "too_close_to_tell": 4}}, "r²SCAN+rVV10 against HSE06": {"on_each_member's_sign": {"agree": 14, "disagree": 0}, "on_each_pair's_order": {"agree": 87, "disagree": 0, "too_close_to_tell": 4}, "mean_difference": 0.151, "mean_absolute_difference_as_percent_of_the_mean_size": 5.6, "mean_absolute_difference_in_changes_between_members_as_percent_of_their_mean_size": 7.8}, "rev-vdW-DF2 against HSE06": {"on_each_member's_sign": {"agree": 14, "disagree": 0}, "on_each_pair's_order": {"agree": 86, "disagree": 1, "too_close_to_tell": 4}, "mean_difference": -0.0179, "mean_absolute_difference_as_percent_of_the_mean_size": 4.4, "mean_absolute_difference_in_changes_between_members_as_percent_of_their_mean_size": 9.1}}}, {"quantity": "the (+1/0) level, in eV above the middle of each method's own gap", "methods_and_checks": ["Plane-wave DFT, of single defects or pairs in free-standing monolayers, in cells of 72 to 252 sites at Γ, with no spin–orbit coupling. Each charge's lowest shape and spin was searched for, and charged cells are corrected to a lone defect. HSE06, r²SCAN+rVV10 and rev-vdW-DF2 are relaxed on their own lattices. The screened hybrid, whose exact exchange follows the sheet's screening, is a single point on HSE06's structure. X_Y is X on a site of Y, v a vacancy, ad an adatom and i an interstitial. The levels missed their lab check, by about 15% of the gap against 12 that were measured on substrates, and ordered those no better than chance. HSE06's type of doping was right in 24 of 26 cases. No formation energy was checked against a measurement."], "members": [{"member": "Ir_Mo in MoS₂", "note": "HSE06's gap is 2.22 eV.", "HSE06": -0.09, "screened hybrid": -0.07, "r²SCAN+rVV10": -0.13, "rev-vdW-DF2": -0.1}, {"member": "Ir_W in WS₂", "note": "HSE06's gap is 2.36 eV.", "HSE06": -0.41, "screened hybrid": -0.44, "r²SCAN+rVV10": -0.46, "rev-vdW-DF2": -0.4}, {"member": "Ir_W in WSe₂", "note": "HSE06's gap is 2.08 eV.", "HSE06": -0.26, "screened hybrid": -0.26, "r²SCAN+rVV10": -0.27, "rev-vdW-DF2": -0.27}, {"member": "Ir_Mo in MoSe₂", "note": "HSE06's gap is 1.98 eV.", "HSE06": -0.2, "screened hybrid": -0.17, "r²SCAN+rVV10": -0.19, "rev-vdW-DF2": -0.17}, {"member": "Ir_Mo in MoTe₂", "note": "HSE06's gap is 1.57 eV.", "HSE06": -0.39, "screened hybrid": -0.29, "r²SCAN+rVV10": -0.29, "rev-vdW-DF2": -0.22}, {"member": "Ir_B in h-BN", "note": "HSE06's gap is 5.67 eV.", "HSE06": -2.76, "screened hybrid": -2.64, "r²SCAN+rVV10": -2.78}, {"member": "Ir_In in InSe", "note": "HSE06's gap is 2.27 eV.", "HSE06": -0.75, "screened hybrid": -0.8, "r²SCAN+rVV10": -0.72, "rev-vdW-DF2": -0.42}, {"member": "Ir_Hf in HfS₂", "note": "HSE06's gap is 2.18 eV. In HSE06 the perfect sheet's own level for trapped holes is deeper than this one or within 0.2 eV of it, so in this step the defect holds them little better, if at all.", "HSE06": -1.19, "screened hybrid": -1.16, "r²SCAN+rVV10": -0.98}, {"member": "Ir_Hf in HfSe₂", "note": "No such level was found in or near the gap."}, {"member": "Ir_Pt in PtSe₂", "note": "HSE06's gap is 1.98 eV. At the charge +1, r²SCAN+rVV10 has another shape or spin than HSE06, and rev-vdW-DF2 starts from that.", "HSE06": -1.19, "screened hybrid": -1.1, "r²SCAN+rVV10": -1.03, "rev-vdW-DF2": -0.9}, {"member": "Ir_Pt in PtS₂", "note": "HSE06's gap is 2.69 eV.", "HSE06": -1.42, "screened hybrid": -1.31, "r²SCAN+rVV10": -1.18, "rev-vdW-DF2": -1.05}, {"member": "Ir_Sn in SnS₂", "note": "HSE06's gap is 2.52 eV.", "HSE06": -0.58, "screened hybrid": -0.79, "r²SCAN+rVV10": -1.03, "rev-vdW-DF2": -0.81}, {"member": "Ir_Pd in PdSe₂", "note": "HSE06's gap is 2.21 eV. At the charge +1, r²SCAN+rVV10 has another shape or spin than HSE06, and rev-vdW-DF2 starts from that.", "HSE06": -1.36, "screened hybrid": -1.28, "r²SCAN+rVV10": -1.17, "rev-vdW-DF2": -1.0}, {"member": "Ir_Pd in PdS₂", "note": "HSE06's gap is 2.19 eV.", "HSE06": -1.21, "screened hybrid": -1.12, "r²SCAN+rVV10": -1.05, "rev-vdW-DF2": -0.95}], "agreement": {"margin": 0.1, "all methods": {"on_each_member's_sign": {"agree": 12, "disagree": 0, "too_close_to_tell": 1}, "on_each_pair's_order": {"agree": 61, "disagree": 1, "too_close_to_tell": 16}}, "screened hybrid against HSE06": {"on_each_member's_sign": {"agree": 12, "disagree": 0, "too_close_to_tell": 1}, "on_each_pair's_order": {"agree": 69, "disagree": 0, "too_close_to_tell": 9}, "mean_difference": 0.0292, "mean_absolute_difference_as_percent_of_the_mean_size": 8.1, "mean_absolute_difference_in_changes_between_members_as_percent_of_their_mean_size": 12.1}, "r²SCAN+rVV10 against HSE06": {"on_each_member's_sign": {"agree": 12, "disagree": 0, "too_close_to_tell": 1}, "on_each_pair's_order": {"agree": 65, "disagree": 1, "too_close_to_tell": 12}, "mean_difference": 0.0408, "mean_absolute_difference_as_percent_of_the_mean_size": 14.1, "mean_absolute_difference_in_changes_between_members_as_percent_of_their_mean_size": 23.5}, "rev-vdW-DF2 against HSE06": {"on_each_member's_sign": {"agree": 10, "disagree": 0, "too_close_to_tell": 1}, "on_each_pair's_order": {"agree": 42, "disagree": 1, "too_close_to_tell": 12}, "mean_difference": 0.143, "mean_absolute_difference_as_percent_of_the_mean_size": 26.3, "mean_absolute_difference_in_changes_between_members_as_percent_of_their_mean_size": 39.1}}}, {"quantity": "the (0/-1) level, in eV above the middle of each method's own gap", "methods_and_checks": ["Plane-wave DFT, of single defects or pairs in free-standing monolayers, in cells of 72 to 252 sites at Γ, with no spin–orbit coupling. Each charge's lowest shape and spin was searched for, and charged cells are corrected to a lone defect. HSE06, r²SCAN+rVV10 and rev-vdW-DF2 are relaxed on their own lattices. The screened hybrid, whose exact exchange follows the sheet's screening, is a single point on HSE06's structure. X_Y is X on a site of Y, v a vacancy, ad an adatom and i an interstitial. The levels missed their lab check, by about 15% of the gap against 12 that were measured on substrates, and ordered those no better than chance. HSE06's type of doping was right in 24 of 26 cases. No formation energy was checked against a measurement."], "members": [{"member": "Ir_Mo in MoS₂", "note": "HSE06's gap is 2.22 eV.", "HSE06": 0.65, "screened hybrid": 0.62, "r²SCAN+rVV10": 0.56, "rev-vdW-DF2": 0.53}, {"member": "Ir_W in WS₂", "note": "HSE06's gap is 2.36 eV.", "HSE06": 0.43, "screened hybrid": 0.46, "r²SCAN+rVV10": 0.45, "rev-vdW-DF2": 0.37}, {"member": "Ir_W in WSe₂", "note": "HSE06's gap is 2.08 eV.", "HSE06": 0.39, "screened hybrid": 0.38, "r²SCAN+rVV10": 0.36, "rev-vdW-DF2": 0.34}, {"member": "Ir_Mo in MoSe₂", "note": "HSE06's gap is 1.98 eV.", "HSE06": 0.61, "screened hybrid": 0.68, "r²SCAN+rVV10": 0.66, "rev-vdW-DF2": 0.6}, {"member": "Ir_Mo in MoTe₂", "note": "HSE06's gap is 1.57 eV.", "HSE06": 0.36, "screened hybrid": 0.47, "r²SCAN+rVV10": 0.48, "rev-vdW-DF2": 0.68}, {"member": "Ir_B in h-BN", "note": "HSE06's gap is 5.67 eV.", "HSE06": 2.05, "screened hybrid": 2.21, "r²SCAN+rVV10": 1.75, "rev-vdW-DF2": 1.87}, {"member": "Ir_In in InSe", "note": "HSE06's gap is 2.27 eV.", "HSE06": 0.65, "screened hybrid": 0.67, "r²SCAN+rVV10": 0.6, "rev-vdW-DF2": 0.68}, {"member": "Ir_Hf in HfS₂", "note": "HSE06's gap is 2.18 eV. In rev-vdW-DF2 a carrier spreads over the cell, unlike in HSE06.", "HSE06": -0.53, "screened hybrid": -0.52, "r²SCAN+rVV10": -0.48, "rev-vdW-DF2": -0.41}, {"member": "Ir_Hf in HfSe₂", "note": "HSE06's gap is 1.36 eV. A carrier spreads over the cell, so this is a shallow, band-like level whose depth is mostly set by the cell's size, above all in the screened hybrid. In r²SCAN+rVV10 it moves by -0.14 eV from Γ to the zone's boundary.", "HSE06": -0.48, "screened hybrid": -0.5, "r²SCAN+rVV10": -0.31, "rev-vdW-DF2": -0.12}, {"member": "Ir_Pt in PtSe₂", "note": "HSE06's gap is 1.98 eV.", "HSE06": -0.39, "screened hybrid": -0.26, "r²SCAN+rVV10": -0.21, "rev-vdW-DF2": -0.13}, {"member": "Ir_Pt in PtS₂", "note": "HSE06's gap is 2.69 eV.", "HSE06": -0.28, "screened hybrid": -0.18, "r²SCAN+rVV10": -0.1, "rev-vdW-DF2": -0.06}, {"member": "Ir_Sn in SnS₂", "note": "HSE06's gap is 2.52 eV.", "HSE06": -0.28, "screened hybrid": -0.25, "r²SCAN+rVV10": -0.17, "rev-vdW-DF2": -0.12}, {"member": "Ir_Pd in PdSe₂", "note": "HSE06's gap is 2.21 eV.", "HSE06": 0.33, "screened hybrid": 0.29, "r²SCAN+rVV10": 0.2, "rev-vdW-DF2": 0.13}, {"member": "Ir_Pd in PdS₂", "note": "HSE06's gap is 2.19 eV.", "HSE06": 0.55, "screened hybrid": 0.54, "r²SCAN+rVV10": 0.43, "rev-vdW-DF2": 0.33}], "agreement": {"margin": 0.1, "all methods": {"on_each_member's_sign": {"agree": 13, "disagree": 0, "too_close_to_tell": 1}, "on_each_pair's_order": {"agree": 66, "disagree": 2, "too_close_to_tell": 23}}, "screened hybrid against HSE06": {"on_each_member's_sign": {"agree": 14, "disagree": 0}, "on_each_pair's_order": {"agree": 72, "disagree": 0, "too_close_to_tell": 19}, "mean_difference": 0.0393, "mean_absolute_difference_as_percent_of_the_mean_size": 9.6, "mean_absolute_difference_in_changes_between_members_as_percent_of_their_mean_size": 10.3}, "r²SCAN+rVV10 against HSE06": {"on_each_member's_sign": {"agree": 13, "disagree": 0, "too_close_to_tell": 1}, "on_each_pair's_order": {"agree": 71, "disagree": 0, "too_close_to_tell": 20}, "mean_difference": 0.0114, "mean_absolute_difference_as_percent_of_the_mean_size": 20.1, "mean_absolute_difference_in_changes_between_members_as_percent_of_their_mean_size": 22.4}, "rev-vdW-DF2 against HSE06": {"on_each_member's_sign": {"agree": 13, "disagree": 0, "too_close_to_tell": 1}, "on_each_pair's_order": {"agree": 66, "disagree": 2, "too_close_to_tell": 23}, "mean_difference": 0.045, "mean_absolute_difference_as_percent_of_the_mean_size": 28.9, "mean_absolute_difference_in_changes_between_members_as_percent_of_their_mean_size": 32.2}}}]}